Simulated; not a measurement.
{"formula": "NpCr2Si2C", "space_group": "P4/mmm", "property": "magnetic ground state among collinear orders", "method": {"name": "r²SCAN", "program": "dft", "known_error": "On compounds of Ce, Yb and the actinides in our tests, it told rightly whether a magnet has a net moment or is an antiferromagnet in 29 of 41, and gave moments to 30 of 43 that have no magnetic order."}, "notes": ["The moments are spins alone, and a site's is that within a sphere whose radius is about 0.4 of its atom's shortest bond.", "The values with spin–orbit coupling rest on a further run, with no atom moved and the spins started along c. All the others leave it out. A small change in an actinide's spin doesn't show that the coupling matters little.", "The polarisation is averaged over about 0.1 eV.", "Moments that are too large can reverse the polarisation's sign, as they do in iron.", "A partly filled 5f shell has several states in r²SCAN, and a calculation can end in one that is up to 0.1 eV per atom above the lowest, with another gap and another ranking of the magnetic orders. In our tests, r²SCAN's volumes for metals with moments on uranium, plutonium or americium ran from 6% too small to 15% too large.", "The moments on neptunium are the spins alone, without the orbital moment, which opposes the spin and is usually as large or larger. The real moments on neptunium, and their order, may be quite different, and in many such metals they vanish.", "In our tests r²SCAN made most magnetic metals' net moments too large, a few by over half. A weak moment can be several times too large, and even a large one may not be real.", "DFT can miss strong correlation in the 5f bands of neptunium, so the real states at the Fermi level may be quite different."], "caution": "Some of these results are doubtful; see the notes after them.", "structure": {"cell": {"a": 3.946, "c": 5.437}, "sites": [["Np", "1a", 0, 0, 0], ["Cr", "2e", 0, 0.5, 0.5], ["Si", "2h", 0.5, 0.5, 0.2198], ["C", "1b", 0, 0, 0.5]], "relaxed_in": "r²SCAN", "starting_structure": "a calculated one, made by putting other elements into a structure from the Materials Project or the Crystallography Open Database and relaxing it with the learned potential PET-OMat"}, "values": {"magnetic_order": "ferromagnetic", "kind_of_order_is_decided_in_this_method": true, "net_moment_μB_per_formula_unit": 7.22, "magnetisation_T": 0.99, "site_moments_μB": {"Np": 3.34, "Cr": 1.57, "Si": -0.1, "C": -0.23}, "spin_polarisation_at_fermi_level_percent": 19, "with_spin_orbit": {"sizes_of_spin_moments_μB": {"Np": 3.12, "Cr": 1.56, "C": 0.23}, "net_spin_moment_μB_per_formula_unit": 7.0}, "without_it_on_the_same_k_points": {"sizes_of_spin_moments_μB": {"Np": 3.34, "Cr": 1.56, "C": 0.23}, "net_spin_moment_μB_per_formula_unit": 7.22}, "list_of_orders": [{"order": "parallel spins", "energy_meV_per_magnetic_atom": 0}, {"order": "spins opposed in none of the Cr–Cr pairs at 2.79 Å, half of the Cr–Np pairs at 3.36 Å and all of the Np–Np pairs at 5.44 Å", "energy_meV_per_magnetic_atom": 26}, {"order": "parallel spins with another filling of the orbitals", "energy_meV_per_magnetic_atom": 28}, {"order": "Cr opposed to Np (spins opposed in none of the Cr–Cr pairs at 2.79 Å, all of the Cr–Np pairs at 3.36 Å and none of the Np–Np pairs at 5.44 Å)", "energy_meV_per_magnetic_atom": 94}]}, "ground_state": {"method": "r²SCAN", "program": "dft", "energy_above_hull_meV_per_atom": 0}, "notes_on_the_results": {"notes": ["By their coarse meshes of k-points, the list's energies can be several meV off.", "This is the lowest state found from 20 collinear starts. The list's distances and energies, per Np or Cr atom, are from rougher runs with fewer k-points, on one structure close to the final one. With the two compared states relaxed and with the full k-points, the best other state (spins opposed in half of the Cr–Cr pairs at 2.79 Å, half of Cr–Np at 3.36 Å and all of Np–Np at 5.44 Å) lies 4.5 meV per Np or Cr atom higher. The list leaves out further states, from +33 up.", "The best other state has relaxed into a structure that differs from the ground state's by a strain of up to 4.0% and shifts of up to 0.03 Å. A start with parallel spins that is relaxed from there reaches no clearly lower form."]}}